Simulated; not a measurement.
{"formula": "Sn4GeTe5", "space_group": "I4", "property": "effective masses", "method": {"name": "r²SCAN+rVV10 without spin–orbit coupling or phonons, as the bare bands' conductivity masses, averaged over each edge's carriers at 300 K", "program": "The DFT code and BoltzTraP2 26.3.1"}, "notes": ["A carrier's mass is the harmonic mean over directions.", "The distance to the next band is the least at one k-point, among the states within 0.1 eV of the edge.", "Spin–orbit coupling on its heavy atoms can change the masses markedly.", "Coordinates of k are in the reciprocal axes of the conventional cell.", "The remaining notes are on the crystal's structure and ground state.", "The ground state's two gaps alone don't show whether spin–orbit coupling has inverted the bands.", "With spin–orbit coupling a gap in r²SCAN+rVV10 is usually too narrow, unless the bands are inverted, so it needn't be nearer the real one than the gap without."], "caution": "Some of these results are doubtful; see the notes after them.", "structure": {"cell": {"a": 9.896, "c": 6.312}, "sites": [["Sn", "8c", 0.0972, 0.3013, 0], ["Ge", "2a", 0, 0, 0.4776], ["Te", "2a", 0, 0, 0.0379], ["Te", "8c", 0.0982, 0.2906, 0.5213]], "relaxed_in": "r²SCAN+rVV10", "starting_structure": "a calculated one from the Alexandria database"}, "values": {"electron_mass_mₑ": 0.19, "electron_masses_by_direction_mₑ": {"in the ab plane": 0.15, "along c": 0.45}, "electron_density_of_states_mass_mₑ": 1.8, "effective_density_of_conduction_states_at_300_K_per_cm3": 6.1e+19, "conduction_bottom_at": "near k = (0.52, 0.06, 0.48)", "distance_to_the_next_conduction_band_eV": 0.01, "hole_mass_mₑ": 0.11, "hole_masses_by_direction_mₑ": {"in the ab plane": 0.088, "along c": 0.19}, "hole_density_of_states_mass_mₑ": 0.36, "effective_density_of_valence_states_at_300_K_per_cm3": 5.4e+18, "valence_top_at": "zone-boundary point k = (0.5, 0, 0.5)", "distance_to_the_next_valence_band_eV": 0.3}, "ground_state": {"method": "r²SCAN+rVV10", "program": "dft", "energy_above_hull_meV_per_atom": 15, "magnetic_order": "none"}, "notes_on_the_results": {"notes": ["Spin–orbit coupling may invert these bands, which would make these masses false.", "The interpolation failed our checks on a uniform k-mesh of 180 points, so these masses are from one of 500, with any finer points near the band edges.", "The remaining notes are on the crystal's structure and ground state.", "In r²SCAN+rVV10, a gap as narrow as this crystal's is often half the real one, or less."], "on_the_method": {"known_error": "Spin–orbit coupling takes much of this crystal's gap, so these masses can be far off, which our tests don't cover."}}, "run_times": {"this_property": ["r²SCAN+rVV10 single point with band energies, 12 runs (10 atoms, 96 k-points): from 8 s (bands at 31 k-points) to 56 s (bands at 770 k-points) on 16 vCPUs, summing to 6.4 min.", "r²SCAN+rVV10 single point with band energies, 2 runs (10 atoms, 96 k-points, bands at 1 k-point): 13 s each on 4 vCPUs (AMD EPYC).", "BoltzTraP2, band interpolation and Boltzmann transport (10 atoms, 6 bands, 715 irreducible k-points): 21 s on 4 vCPUs (AMD EPYC).", "BoltzTraP2, band interpolation and Boltzmann transport (10 atoms, 6 bands, 2,068 irreducible k-points): 93 s on 32 vCPUs (AMD EPYC).", "Together these used 2.6 vCPU-hours."]}}